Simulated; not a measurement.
{"material": "amorphous Hf₇₀Ta₃₀ oxide", "family": "amorphous high-κ oxides", "design": {"base": "Hf", "second": "Ta", "second_percent": 30, "third": null, "third_percent": 0, "fourth": null, "fourth_percent": 0, "nitrogen": 0}, "nominal_atomic_percent": {"Hf": 22.22, "O": 68.25, "Ta": 9.52}, "method": "One cell of this glass, which learned potentials quenched from the melt and DFT then relaxed. One cell's values scatter about the glass's. Springs kept the hot anions from pairing. So fast a quench leaves more disorder than a real glass has, and the composition may really crystallise or unmix. VASP then calculated the cells in r²SCAN+rVV10 at one k-point, without spin. A learned potential proposes how the ions follow a strain or a field, and directions in which it slides are pinned. That can leave one cell's modulus a fifth too high. The moduli are Voigt's averages, an upper bound. Neighbours are counted within 1.32 times the cation's usual distance to its three nearest anions, and their means are over the cations. The mean bond length averages each kind of bond's median. The formation energy is from the elements' crystals and molecules, with no correction. The electrons' responses are plain r²SCAN's. The spectrum is of independent electrons on a finer mesh, with the empty bands raised by HSE06's shift. Tauc's line is fitted where α is 30,000 to 200,000 per cm, and no gap is given where it ends well below the cells' lowest transitions. The index is at 633 nm, from ε∞ in a finite field, with that spectrum's dispersion.", "check_against_measurements": {"summary": "Against measurements on dense films and bulk glasses of oxides and oxynitrides, this method's mean error, and its root-mean-square error in a change, were: density 1% low and 5% (45 cases); Young's modulus 18% low and 21% (29 cases); index 1% high and 3% (34 cases); dielectric constant κ 3% low and 37% (76 cases); Tauc gap 13% low and 23% (31 cases, and 1 with no value). Over amorphous materials of all sorts, they were 1% high and 2% for 50 bond lengths, and 1% high and 13% for 53 coordination numbers. No formation energy or thermal conductivity was compared.", "properties": {"density": {"bar": "met", "least_change_taken_as_resolved": "12%"}, "Young's modulus": {"bar": "missed, with an error in a change of 21% (23% among films), against a bar of 11% and 64% for predicting no change", "least_change_taken_as_resolved": "26%"}, "refractive index": {"bar": "missed, with an error in a change of 4.1% among films, against a bar of 3.5% and 19% for predicting no change", "least_change_taken_as_resolved": "7%"}, "dielectric constant κ": {"bar": "missed, with an error in a change of 37% (45% among films), against a bar of 15% and 90% for predicting no change", "least_change_taken_as_resolved": "57%"}, "Tauc gap": {"bar": "missed, with an error in a change of 23%, against a bar of 9% and 39% for predicting no change", "least_change_taken_as_resolved": "26%"}, "mean bond length": {"bar": "missed, with an error in a change of 2.7% among films, against a bar of 2% and 22% for predicting no change", "least_change_taken_as_resolved": "4%"}, "mean coordination number": {"bar": "missed, with an error in a change of 13% (15% among films), against a bar of 10% and 69% for predicting no change", "least_change_taken_as_resolved": "17%"}}}, "atoms_in_the_cell": {"Hf": 23, "O": 71, "Ta": 10}, "density_g_per_cm3": 8.723, "mean_coordination": 6.091, "mean_bond_length_angstrom": 2.057, "formation_energy_ev_per_atom": -3.475, "static_dielectric_constant": 17.745, "refractive_index": 2.084, "tauc_gap_ev": 5.015, "electronic_dielectric_constant": 4.201, "hse06_gap_between_levels_at_gamma_ev": 4.596, "failures": ["It gave no elastic constants. They came out unstable, which this method's noise can cause."], "structure_from_the_learned_potential": {"cubic_cell_side_angstrom": 11.047, "positions_angstrom": {"Hf": [[0.778, 4.69, 4.664], [6.886, 3.762, 2.659], [10.361, 10.594, 6.099], [5.376, 0.15, 0.692], [1.657, 6.797, 9.565], [2.234, 1.15, 5.416], [1.14, 3.381, 7.604], [8.504, 1.593, 0.679], [2.145, 8.696, 6.105], [7.325, 0.668, 8.365], [6.004, 1.719, 5.016], [10.813, 1.272, 9.837], [4.524, 5.994, 1.089], [5.126, 9.86, 4.266], [9.579, 1.976, 4.588], [9.296, 4.298, 9.432], [7.186, 8.575, 0.549], [0.324, 0.484, 2.26], [3.132, 3.378, 2.935], [10.676, 6.886, 6.892], [10.704, 4.04, 1.619], [8.352, 10.153, 3.101], [5.813, 3.16, 10.489]], "O": [[1.507, 2.504, 9.709], [8.758, 8.182, 4.198], [2.607, 1.895, 7.384], [4.218, 5.404, 3.029], [7.712, 3.142, 10.0], [8.983, 8.054, 1.569], [5.659, 4.801, 9.172], [6.4, 1.97, 1.228], [6.0, 4.49, 0.989], [7.702, 2.727, 4.387], [8.07, 4.985, 7.929], [10.08, 2.859, 10.956], [7.52, 10.626, 1.123], [10.617, 6.399, 4.702], [1.499, 4.614, 2.795], [6.153, 7.512, 8.34], [1.049, 2.839, 5.615], [5.55, 9.49, 10.641], [3.954, 2.826, 9.568], [3.994, 10.733, 8.476], [6.516, 0.238, 3.781], [3.962, 8.567, 7.008], [3.613, 0.695, 11.019], [6.089, 7.028, 0.703], [3.172, 8.208, 9.598], [1.257, 8.013, 3.127], [5.051, 7.494, 4.415], [9.026, 7.696, 7.497], [3.067, 9.392, 4.347], [7.175, 6.831, 6.085], [6.679, 9.213, 5.519], [10.344, 9.663, 2.876], [2.093, 4.857, 8.644], [7.156, 5.651, 3.441], [4.387, 0.45, 5.331], [9.202, 5.299, 0.128], [9.248, 1.034, 2.632], [0.287, 4.993, 6.684], [0.333, 0.638, 4.377], [2.96, 4.218, 4.884], [0.957, 4.746, 0.095], [3.457, 7.68, 1.476], [6.086, 1.095, 9.917], [8.482, 8.01, 10.183], [10.541, 6.245, 1.955], [6.414, 9.918, 8.222], [10.344, 0.367, 0.497], [10.551, 6.165, 9.131], [2.428, 6.735, 5.302], [8.621, 3.358, 1.808], [1.5, 10.593, 6.422], [8.881, 10.961, 4.833], [3.591, 3.714, 0.976], [10.322, 3.701, 3.78], [8.87, 0.829, 9.606], [1.345, 7.6, 7.731], [5.181, 3.019, 3.667], [3.324, 5.832, 10.522], [0.554, 7.776, 10.908], [6.696, 8.775, 2.874], [10.004, 1.455, 6.482], [4.442, 10.184, 2.316], [8.695, 10.217, 7.342], [5.118, 5.231, 6.32], [0.778, 2.354, 1.797], [1.73, 10.303, 1.524], [1.303, 0.092, 9.274], [0.046, 8.625, 5.799], [10.449, 2.979, 8.457], [6.671, 1.763, 6.893], [2.72, 1.577, 3.531]], "Ta": [[10.453, 7.682, 3.194], [3.994, 5.848, 4.892], [7.484, 8.684, 7.157], [2.535, 4.021, 10.432], [6.363, 5.675, 7.736], [2.946, 1.029, 9.25], [9.863, 7.064, 0.038], [7.03, 7.306, 4.238], [2.716, 9.055, 2.414], [4.596, 8.976, 8.758]]}}, "structure_relaxed_by_dft": {"cubic_cell_side_angstrom": 11.031, "positions_angstrom": {"Hf": [[0.786, 4.7, 4.653], [6.87, 3.749, 2.65], [10.356, 10.58, 6.077], [5.374, 0.153, 0.698], [1.659, 6.776, 9.56], [2.23, 1.146, 5.4], [1.125, 3.368, 7.576], [8.5, 1.596, 0.673], [2.147, 8.672, 6.109], [7.334, 0.668, 8.347], [5.982, 1.724, 5.008], [10.806, 1.257, 9.828], [4.517, 5.973, 1.085], [5.104, 9.845, 4.259], [9.562, 1.998, 4.599], [9.289, 4.286, 9.428], [7.18, 8.565, 0.575], [0.339, 0.503, 2.273], [3.116, 3.364, 2.918], [10.648, 6.868, 6.882], [10.675, 4.053, 1.614], [8.338, 10.166, 3.109], [5.804, 3.148, 10.469]], "O": [[1.508, 2.492, 9.696], [8.743, 8.194, 4.209], [2.606, 1.896, 7.359], [4.207, 5.386, 3.024], [7.71, 3.125, 9.992], [8.982, 8.049, 1.59], [5.67, 4.788, 9.159], [6.388, 1.97, 1.234], [5.995, 4.482, 0.979], [7.677, 2.726, 4.38], [8.08, 4.956, 7.9], [10.069, 2.862, 10.936], [7.514, 10.619, 1.131], [10.586, 6.396, 4.701], [1.497, 4.615, 2.781], [6.136, 7.492, 8.334], [1.026, 2.831, 5.584], [5.55, 9.474, 10.629], [3.952, 2.83, 9.532], [4.009, 10.715, 8.462], [6.501, 0.24, 3.781], [3.963, 8.553, 6.994], [3.617, 0.718, 11.01], [6.084, 7.013, 0.705], [3.173, 8.186, 9.586], [1.248, 7.995, 3.118], [5.036, 7.481, 4.407], [9.006, 7.678, 7.511], [3.052, 9.372, 4.336], [7.166, 6.825, 6.079], [6.664, 9.2, 5.501], [10.334, 9.671, 2.893], [2.077, 4.84, 8.624], [7.14, 5.641, 3.427], [4.366, 0.458, 5.319], [9.171, 5.286, 0.136], [9.251, 1.05, 2.646], [0.286, 4.98, 6.672], [0.326, 0.635, 4.385], [2.949, 4.191, 4.875], [0.946, 4.776, 0.081], [3.451, 7.652, 1.464], [6.094, 1.087, 9.908], [8.473, 8.014, 10.181], [10.519, 6.233, 1.95], [6.417, 9.906, 8.217], [10.337, 0.381, 0.514], [10.533, 6.144, 9.123], [2.399, 6.714, 5.282], [8.609, 3.354, 1.807], [1.508, 10.573, 6.408], [8.858, 10.979, 4.839], [3.59, 3.714, 0.969], [10.303, 3.714, 3.768], [8.86, 0.825, 9.607], [1.345, 7.566, 7.719], [5.153, 3.005, 3.65], [3.336, 5.81, 10.483], [0.561, 7.77, 10.895], [6.689, 8.768, 2.865], [10.002, 1.455, 6.498], [4.435, 10.153, 2.309], [8.683, 10.213, 7.325], [5.111, 5.206, 6.307], [0.787, 2.371, 1.771], [1.72, 10.291, 1.516], [1.315, 0.077, 9.26], [0.04, 8.608, 5.805], [10.436, 2.964, 8.455], [6.652, 1.769, 6.888], [2.684, 1.55, 3.497]], "Ta": [[10.421, 7.684, 3.192], [3.98, 5.83, 4.883], [7.474, 8.674, 7.146], [2.522, 4.011, 10.412], [6.37, 5.654, 7.712], [2.958, 1.031, 9.224], [9.858, 7.047, 0.034], [7.016, 7.303, 4.226], [2.705, 9.033, 2.401], [4.609, 8.951, 8.758]]}}, "run_times": ["melt and quench on the learned potential PET-MAD-S 1.6, 6 runs (101 to 104 atoms): 3,814 to 5,096 s each on 4 vCPUs (Intel Xeon).", "r²SCAN+rVV10 relaxation in VASP, 6 runs (101 to 104 atoms): 381 to 1,982 s each on 16 vCPUs (AMD EPYC, Intel Xeon).", "r²SCAN response to a field in VASP, 4 runs (101 to 104 atoms): 1,697 to 2,745 s each on 16 vCPUs (AMD EPYC, Intel Xeon).", "r²SCAN+rVV10 force constants in VASP, 4 runs (101 to 104 atoms): 551 to 959 s each on 16 vCPUs (AMD EPYC, Intel Xeon).", "r²SCAN+rVV10 elastic constants in VASP, 5 runs (101 to 104 atoms): 888 to 1,680 s each on 16 vCPUs (AMD EPYC, Intel Xeon).", "HSE06 levels in VASP, 4 runs (101 to 104 atoms): 226 to 533 s each on 16 vCPUs (AMD EPYC, Intel Xeon).", "r²SCAN optical spectrum in VASP, 4 runs (101 to 104 atoms): 564 to 952 s each on 16 vCPUs (AMD EPYC, Intel Xeon).", "r²SCAN+rVV10 elastic constants in VASP, with no result: 969 s on 16 vCPUs (Intel Xeon)."]}